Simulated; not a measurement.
{"step": "CH3CH2I* → CH3CHI* + H*", "covered_by": "cod*, 2 in the cell, or 1.3 a nm²", "abbreviations": {"cod": "1,5-cyclooctadiene, C8H12"}, "face": "Ru(0001)", "about": "Part of a network of reactions for the thermal atomic layer deposition of Ru on itself. The slab was cut from the crystal at rev-vdW-DF2's lattice (a = 2.711, c = 4.276 Å), and is 6.4 Å thick, with its lowest 50% of atoms held. In rev-vdW-DF2's tests of this slab with Cl, CO and an adatom, a finer k-mesh than the energies' moved an energy of adsorption by up to 0.01 eV (0.5%), a wider cell (where the site was the same) by 0.01 eV (0.6%), and more held layers by 0.07 eV (3.3%), where the percentages are of those energies' mean size.", "method": "Plane-wave PAW DFT in our DFT code. rev-vdW-DF2 made the structures and vibrations, from starts that learned potentials proposed, and r²SCAN+rVV10, optB88-vdW and RPBE are single points on those structures. optB88-vdW is close kin to rev-vdW-DF2, so their agreement shows little. RPBE has no dispersion, so it binds large fragments too weakly, to the slab and to each other. A star marks what is adsorbed. Energies are electronic, with no zero-point energy unless they say so. PET-MAD ran with D3 dispersion. The slab is Ru100, with its lowest 50 atoms held, in a cell of 1.59 nm² by 25 Å, with a dipole correction. Its k-mesh is 2×2 shifted for structures and 3×3 shifted for energies, which are extrapolated from a Gaussian smearing of 0.2 eV. Each energy had a search for lower electronic states. rev-vdW-DF2's also tested for a magnet, and the other methods have spin only where it found one. In a bond or a structure the slab's atoms are marked (s) and the layer's (l), and z is from the slab's highest atom under the layer alone. Atoms count as bonded within 1.22 times the sum of their covalent radii plus 0.1 Å, and hollows of different stacking aren't told apart. Wavenumbers are with the slab held still, so by the reduced mass the stretch of a bond to one of its atoms is too low, by up to about half where that atom is much the lighter. The layer is held still too, so the stretch of a heavy atom's bond to one of its light atoms can be several times too low. The layer's copies are spectators, and whatever the equation names is added to them. Every structure has that same count, which stay whole on the slab but are arranged anew, and its energy is taken against the layer alone, as its own search arranged it, which needn't be the lowest way. What is added can squeeze the spectators into the rest of a small cell, which can cost more than on a wide face at this coverage. Only a metal atom that is added, bare or in a complex, may bond to spectators, and not if one of its ligands is their like. Any other bond to one counts as another species, and so as another step. Whether such a layer would form, or last at a process's temperature, isn't tested here. Each reactant and product is at its lowest found, in a cell of its own with the whole layer.", "the_layer_alone_in_rev-vdW-DF2": {"copies_by_their_bonds": {"C to 2 Ru (×4); H to 1 Ru (×4)": 1, "C to 1 Ru (×4); H to 1 Ru (×2)": 1}}, "search": "The learned potential PET-MAD began 18 scans and 40 guesses with the bonds half made, tried tops in 112 further arrangements of the spectators, and refined the lowest. DFT tried 2 of its lowest paths, and a lower one may exist. Moves between sites, of the spectators too, are taken to be faster than the step.", "known_errors": ["Against 15 barriers of small molecules on Ru, Rh, Ir and NiAl, derived from measurements (three are those of functionals that match molecular beams, one of them RPBE), the mean absolute error was 0.41 eV (46% of the mean size) in rev-vdW-DF2, 0.50 (55%) in r²SCAN+rVV10, 0.35 (39%) in optB88-vdW and 0.16 (18%) in RPBE. On average rev-vdW-DF2 put the 7 from the gas 0.56 eV (77%) too low, the 5 splittings on the surface 0.29 eV (31%) too low and the 3 recombinations 0.28 eV (22%) too high. In rev-vdW-DF2, 29 differences between them of over 0.2 eV (0.87 on average) were 58% off, and 86% had the right sign. So rev-vdW-DF2 missed our pass mark (0.2 eV and 25%, with differences under 50% off and 85% right in sign). RPBE met it. Trends between faces are barely tested. No measured case had a halogen, a precursor or a large ligand, or was on Mo or a silicide.", "That check is of clean faces. Among spectators only two values were checked, water's binding among O on Ru and CO's barrier to burning among O on Rh (with 0.44 of a layer, against the measured 0.5), and the mean absolute error was 0.18 eV (20% of the mean size) in rev-vdW-DF2, 0.33 (37%) in r²SCAN+rVV10, 0.18 (21%) in optB88-vdW and 0.27 (30%) in RPBE. These are too few for a pass.", "A lower arrangement may exist. A fragment that is no step's reactant has seldom had such a start.", "Of 161 random states and tops on covered faces, a search twice as long from another seed found one lower by over 0.1 eV for 29 (18%), by 1.12 eV at most, and only a higher one for 25. It found one for 1 of the 2 that had none.", "In 14 random cases with no spin in the narrower cells, VASP's r²SCAN+rVV10 gave the saddles' heights over their two ends within 0.008 eV of this program's on average (1.0% of their mean size), and 0.04 eV at worst."], "outcome": "The top is a saddle that was converged on DFT's forces, with a negative curvature along its mode. DFT relaxations from its two sides gave the structures before and after it. Those could stop at 0.05 eV/Å, so either may be a shelf and no true minimum.", "top_above_the_reactants_eV": {"covered": {"rev-vdW-DF2": 0.85, "r²SCAN+rVV10": 0.88, "optB88-vdW": 0.98, "RPBE": 0.99, "range": "0.14 eV, 15% of their mean size (0.13 eV without RPBE)"}}, "top_above_the_free_molecule_eV": {"covered": {"rev-vdW-DF2": -0.38, "r²SCAN+rVV10": -0.52, "optB88-vdW": -0.26, "RPBE": 0.82, "range": "1.34 eV, 271% of their mean size (0.26 eV without RPBE)", "signs": "differ, but only by RPBE's"}}, "rates": {"about": "By transition-state theory, at kT/h over the highest in free energy of the top and the two sides, with no tunnelling, diffusion or count of equivalent paths. Where two fragments meet, a constant is per site, and is to be multiplied by both coverages. The adsorbate's atoms vibrate harmonically on a rigid slab, with imaginary modes and those under 50 cm⁻¹ raised to that, which understates the entropy of what is loosely bound. They leave out the layer's own vibrations and the entropy of its arrangements. The products apart have no energy here, so no rise to them is counted.", "°C": [200, 300, 400], "forward": {"rev-vdW-DF2_zero_point_change_to_the_top_eV": -0.15, "rev-vdW-DF2_prefactor_over_the_top_at_300_°C_per_s": "2.2e+12", "log10_rate_constant_per_s": {"rev-vdW-DF2": [4.9, 6.2, 7.2], "r²SCAN+rVV10": [4.5, 5.9, 6.9], "optB88-vdW": [3.5, 5.1, 6.2], "RPBE": [3.4, 5.0, 6.1], "range": [1.5, 1.2, 1.1], "range_without_RPBE": [1.4, 1.1, 1.0]}}, "from_the_gas": {"about": "Of an ideal gas that is trapped at every collision, and then either leaves or takes this step, on 15 sites a nm². It assumes a free way to where the path begins, which may be a ready hole in the layer, so the real chance may be orders of magnitude lower.", "collisions_per_site_and_s_at_10_Pa": [6500.0, 5900.0, 5400.0], "log10_chance_per_collision_if_the_way_in_is_free": {"rev-vdW-DF2": [0.0, -0.1, -0.2], "r²SCAN+rVV10": [0.0, 0.0, 0.0], "optB88-vdW": [-0.2, -0.5, -0.8], "RPBE": [-11.3, -9.8, -8.8], "range": [11.3, 9.8, 8.8], "range_without_RPBE": [0.2, 0.5, 0.8]}}}, "in_rev-vdW-DF2": {"apart": {"CH3CH2I*": "I to 3 Ru", "H*": "H to 3 Ru"}, "along_the_path": {"before": {"eV_against_the_top_on_the_structures_mesh": -0.75, "parting_C5–H6_Å": 1.1, "bonded": "I to 3 Ru"}, "top": {"eV_against_the_top_on_the_structures_mesh": 0.0, "parting_C5–H6_Å": 1.43, "bonded": "C to 1 Ru; H to 1 Ru; I to 1 Ru"}, "after": {"eV_against_the_top_on_the_structures_mesh": -2.79, "parting_C5–H6_Å": 2.76, "bonded": "C to 3 Ru; H to 3 Ru; H to 1 Ru; I to 3 Ru"}}, "at_the_top": {"bonds_to_the_slab_Å": {"C5–Ru(s)": [2.29], "H6–Ru(s)": [1.69], "I8–Ru(s)": [2.66]}, "own_bonds_Å": {"C1–H2": 1.1, "C1–H3": 1.1, "C1–H4": 1.1, "C1–C5": 1.52, "C5–H7": 1.1, "C5–I8": 2.26}, "bader_charge_e": -0.13, "bader_charges_e": {"C1": 0.03, "H2": 0.0, "H3": 0.0, "H4": 0.02, "C5": -0.29, "H6": 0.0, "H7": 0.06, "I8": 0.04}, "work_function_eV": {"the_layer_alone": 3.68, "with_it": 3.44}, "wavenumbers_cm-1": "882i 11i 56 72 96 166 229 271 317 348 440 906 915 979 1020 1178 1341 1421 1425 1802 2912 2963 2974 2994", "to_the_nearest_spectators_Å": ["H4–H(l) 3.09", "I8–H(l) 4.27"], "structure_Å": "C1 0.00 0.00 3.00; H2 0.28 -1.06 2.97; H3 0.25 0.41 3.99; H4 -1.10 0.06 2.87; C5 0.65 0.79 1.88; H6 0.28 -0.21 0.93; H7 0.40 1.86 1.94; I8 2.89 0.77 2.16; Ru(s) 0.57 0.78 -0.41; Ru(s) 3.32 0.77 -0.47; H(l) -3.22 -1.60 1.36; H(l) 2.57 -3.49 2.17"}}, "notes": ["CH3CHI* has no energy on this layer, as no state was found in which both stay whole, with no bond between them that would count as another species.", "Some of the clean face's values are from a cell of another width.", "The clean face's top is no saddle.", "Past the top further bonds part, to give CH3CH* + H* + I*, so the path doesn't end at the equation's products.", "Where a top lies below the reactants or the products, the barrier is only the rise to the higher of those."], "doubts": ["The barrier to getting through the layer from the gas has no estimate here, and may be what limits this step."], "run_times": ["a search for a fragment's layers with the learned potential PET-MAD (260 atoms): 7,534 s on 16 vCPUs (AMD EPYC).", "anneals by molecular dynamics, and relaxations with a learned potential, and not DFT (140 atoms): 61 s on one shared H100.", "relaxations with a learned potential, and not DFT (140 atoms): 1 s on one shared H100.", "rev-vdW-DF2 relaxation of a slab in our DFT code, 4 runs (140 atoms): 224 to 499 s each on 16 vCPUs (AMD EPYC).", "rev-vdW-DF2 single point on a slab in our DFT code, with a search for lower electronic states, 3 runs (140 to 148 atoms): 154 to 2,600 s each on 16 vCPUs (AMD EPYC, Intel Xeon).", "a search for a fragment's poses with the learned potential PET-MAD (108 atoms): 499 s on 16 vCPUs (AMD EPYC).", "a search for a step's saddles with the learned potential PET-MAD, 2 runs (108 to 148 atoms): 2,847 to 3,482 s each on 16 vCPUs (AMD EPYC).", "a search for a fragment's poses among spectators with the learned potential PET-MAD (148 atoms): 472 s on 16 vCPUs (Intel Xeon).", "rev-vdW-DF2 search for a saddle and its ends in our DFT code, with the learned potential PET-MAD choosing the steps (148 atoms): 4,083 s on 16 vCPUs (AMD EPYC).", "r²SCAN+rVV10 single point on a slab in our DFT code, with a search for lower electronic states, 2 runs (140 to 148 atoms): 619 to 745 s each on 16 vCPUs (AMD EPYC, Intel Xeon).", "optB88-vdW single point on a slab in our DFT code, with a search for lower electronic states, 2 runs (140 to 148 atoms): 128 to 165 s each on 16 vCPUs (AMD EPYC).", "RPBE single point on a slab in our DFT code, with a search for lower electronic states, 2 runs (140 to 148 atoms): 105 to 106 s each on 16 vCPUs (AMD EPYC).", "rev-vdW-DF2 force constants of an adsorbate by finite differences in our DFT code, 2 runs (148 atoms): 1,067 to 2,103 s each on 16 vCPUs (AMD EPYC, Intel Xeon)."]}